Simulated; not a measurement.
{"formula": "Ta2OsB2", "space_group": "P4/mnc", "property": "plasma frequency and Fermi velocity", "method": {"name": "r²SCAN", "program": "The DFT code and BoltzTraP2 26.3.1", "known_error": "In our tests on 28 metals, its plasma frequencies missed the measured ones by 13% in the median and were mostly too high, most of all in the magnets Fe and FeSn, at 1.7 and 2.6 times the measured."}, "notes": ["BoltzTraP2 interpolated the bands from 1440 irreducible k-points. The sums over the Fermi surface are at 300 K, without spin–orbit coupling. The plasma frequency is Drude's, unscreened. All electrons are taken to have one mean free path λ, which isn't calculated. Correlations that make electrons heavier are left out."], "structure": {"cell": {"a": 5.878, "c": 6.865}, "sites": [["Ta", "8h", 0.1642, 0.3142, 0], ["Os", "4e", 0, 0, 0.2784], ["B", "8g", 0.1146, 0.6146, 0.25]], "relaxed_in": "r²SCAN", "starting_structure": "a calculated one from the Materials Project"}, "values": {"plasma_frequency_eV": 3.22, "rms_fermi_velocity_1e5_m_per_s": 3.51, "resistivity_times_mean_free_path_1e-16_ohm_m2": 17.9, "lowest_plasma_frequency_eV": 3.14, "highest_plasma_frequency_eV": 3.38, "resistivity_times_mean_free_path_along_best_axis_1e-16_ohm_m2": 16.1, "resistivity_times_mean_free_path_along_worst_axis_1e-16_ohm_m2": 19.0}, "ground_state": {"method": "r²SCAN", "program": "dft", "energy_above_hull_meV_per_atom": 11, "magnetic_order": "none"}, "notes_on_the_results": {"notes": ["The plasma frequency is 3.14 eV in the ab plane and 3.38 along c, with a root mean square of 3.22. On their own k-mesh, these sums have 0.38 states per eV and atom at the Fermi level.", "The resistivity times λ is 19.0 × 10⁻¹⁶ Ω m² in the ab plane and 16.1 along c, with a harmonic mean of 17.9."]}, "run_times": {"this_property": ["r²SCAN single point with band energies, 10 runs (20 atoms, 192 k-points): from 10 s (bands at 45 k-points) to 44 s (bands at 720 k-points) on 16 vCPUs (AMD EPYC), summing to 4.7 min.", "BoltzTraP2, band interpolation and Boltzmann transport, 5 runs (20 atoms): from 3 s (7 bands, 45 irreducible k-points) to 13 s (8 bands, 1,440 irreducible k-points) on 4 vCPUs (AMD EPYC), summing to 26 s.", "Together these used 76 vCPU-minutes."]}}